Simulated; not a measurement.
{"formula": "AlN", "crystal": "AlN", "space_group": "P6_3mc", "property": "how much a point defect lowers the lattice thermal conductivity", "of": {"defect": "H on N's site", "site": "2b (0.3333, 0.6667, 0.3833)", "charge": -2, "unpaired_electrons": 0, "guest's_distance_from_that_site_in_r²SCAN_Å": 1.33, "masses_amu": {"H": 1.0, "N": 14.0}, "1e20_per_cm3_as_percent_of_the_atoms": 0.1}, "series": ["Defects on N's site in AlN, at a charge of −2, as scatterers of heat", "H on N's site in AlN, at each charge, as a scatterer of heat", "H on N's site in different crystals, at a charge of −2, as a scatterer of heat"], "method": {"programs": "VASP 6.6.1 for the forces, phono3py 4.13 for three-phonon scattering and the Boltzmann equation, FourPhonon 1.3 for four-phonon scattering, and our own scripts for the sum over the three lowest branches, isotope scattering (by Tamura's formula), relaxations, force constants and T-matrix", "steps": ["The defect's spin and starting structure were taken from a separate search of ours in VASP, among several structures. By that search's energies in r²SCAN, set against HSE06's band edges, this is its stable charge for Fermi levels from 5.35 to 5.6 eV above the valence-band top, in a gap of 5.6 eV.", "It was relaxed in r²SCAN in supercells of 72 and 192 sites, and from r²SCAN's structure in HSE06 and in PBEsol in 72, each at that method's own lattice constants, in a uniform background charge. Since one k-point can distort a defect in the small supercell, r²SCAN relaxed it there with 3 symmetric ones, and the force that one alone then leaves was taken out of the other two methods' relaxations. Its distances and stretching constants are given for the large supercell in r²SCAN, and for the small one in the other two.", "In each of those, force constants were calculated for the guest and its first neighbours, and for any far-moved or spin-bearing atoms and their neighbours, by moves of ±0.02 Å, with symmetry used for equivalent atoms. In r²SCAN's large supercell it was also done for 2 atoms at the ends of the bonds beyond those that the strain weakens most, and every method takes their part from there. HSE06 and PBEsol take the change from the small supercell to the large one from r²SCAN. Further out, to about 9 Å, the change in the force constants comes from the defect's strain and the pure crystal's third-order constants.", "Each phonon's rate of scattering is the T-matrix's, which holds to all orders for one defect in an endless crystal (after Mingo and others, 2010). It's averaged over the defect's orientations, multiplied by the concentration, and added to the phonon's other rates. A rate that is given for a frequency is a weighted mean over the phonons within about 12% of it, each scaled to it as the fourth power (or within about 20% and as the square, for the pure crystal's). So near a sharp resonance it can be far from the rate at that very frequency. Mass and bonds interfere, so their separate parts don't add up to the whole. A resonance here is a frequency at which one scattering channel's phase shift rises through an odd multiple of π/2, where that channel scatters as strongly as it can. It may be sharp or very broad, and is counted only if the shift goes on by at least 0.1π before it falls back. The shifts are found with the crystal's spectrum smoothed over about 0.2% of its highest frequency, so a resonance that needs a sharper feature of that spectrum, such as a flat band's edge, isn't counted. In 200 tests on coarser grids of frequencies and wavevectors, 96% gave the same result within 3%. In the others the lowest resonance moved by up to 60%, or was found on only one grid.", "The pure crystal was relaxed in each method, at 0 K and with no thermal expansion. HSE06's was relaxed in r²SCAN with the hybrid's change in the forces and stress added, as found in a supercell of 72 atoms.", "Its harmonic force constants come from moving each atom by ±0.02 Å, in r²SCAN in a supercell of 192 atoms. HSE06's and PBEsol's are those, plus the method's own difference from r²SCAN in 72 atoms. Each supercell has one k-point, away from Γ, and a cutoff of 420 eV. The dipoles' long-range part has VASP's Born charges in PBEsol, and the electronic permittivity in r²SCAN from our DFT code. It's multiplied by 1.01 in HSE06 and 0.92 in PBEsol, as fitted to their distant force constants.", "Its third- and fourth-order constants were fitted to the forces in small, randomly shaken supercells, in r²SCAN and in PBEsol. HSE06 has no fit of its own. It takes r²SCAN's, with the third order multiplied by 0.99, the ratio of the two methods' cubic forces in one shaken supercell.", "The conductivity is the lattice's alone, with three-phonon, four-phonon and natural isotope scattering, and is a mean over directions unless one is named. Relaxation times were summed over a mesh of 10,625 wavevectors, except in the three lowest branches, which our own script summed over 6,000 distinct ones that crowd towards Γ. There the three- and four-phonon rates are interpolated, with the three-phonon ones near Γ calculated on meshes two and four times as fine. For longer waves than were calculated, both are taken to fall as the square of the frequency. What the full solution of the Boltzmann equation adds to the relaxation times' result was taken from a mesh of 2,025 wavevectors, and the tunnelling between branches was added."], "known_error": "This method missed our pass mark against measurements at 300 K. For 11 impurities that give few free carriers, r²SCAN's added thermal resistivity is typically off by a factor of 1.6, either way, where the mark was 1.5. The worst three are off by 2.5 to 3, and the conductivity itself typically by 22%. Of 21 pairs of their samples that differ clearly, 15 are in the right order. A twelfth impurity gave no result. It's much worse for dopants that give free carriers. For five in Si, 3C-SiC and GaN, the measured added resistivity is typically four times r²SCAN's, and can be far more, probably because the carriers' own scattering is left out. So these values aren't those of a crystal with that many free carriers. The change in the force constants is cut off beyond the nearest atoms, in every method alike. Against r²SCAN's own forces for a frozen sound wave, on ten dopants, that put the bonds' part of the scattering off by about 10% in the middle of the acoustic band, and by a typical factor of 1.5 (2.7 at worst) at the lowest frequencies tested, either way. Against published calculations of 12 defects, r²SCAN's added resistivity is within 40% for nine. For three shallow dopants it's about two to four times smaller than theirs, which we haven't explained."}, "results": {"r²SCAN": {"mean_conductivity_at_300_K_without_free_carriers_W_per_m_K": {"pure": 339, "1e17 per cm³": 338, "1e18 per cm³": 330, "1e19 per cm³": 277, "1e20 per cm³": 138, "1e21 per cm³": 44.9}, "defects_per_cm3_that_lower_it_by": {"a tenth": 4.6e+18, "half": 6.1e+19}, "with_1e20_defects_per_cm3": {"fall_at_300_K_percent": 59, "added_thermal_resistivity_at_300_K_m_K_per_kW": 4.3, "conductivity_at_300_K_with_part_of_the_scattering_W_per_m_K": {"the change of mass alone": 319, "the change of the bonds alone": 130}, "other_conductivities_W_per_m_K": {"across c, at 300 K": {"pure": 347, "with_defects": 137}, "along c, at 300 K": {"pure": 324, "with_defects": 140}, "at 200 K": {"pure": 724, "with_defects": 199}, "at 400 K": {"pure": 219, "with_defects": 109}, "at 600 K": {"pure": 129, "with_defects": 78.9}, "with boundaries that limit free paths to 20 nm, at 300 K": {"pure": 36.8, "with_defects": 26.5}, "with boundaries that limit free paths to 100 nm, at 300 K": {"pure": 103, "with_defects": 52.4}, "with boundaries that limit free paths to 1000 nm, at 300 K": {"pure": 227, "with_defects": 85.8}}, "below_which_half_of_the_heat_is_carried_by_relaxation_times_at_300_K": {"frequency_THz": {"pure": 5.4}, "free_path_nm": {"pure": 280}}, "mean_scattering_rates_of_phonons_at_300_K_per_ns": {"2 THz": {"by_the_defects": 1.2, "by_their_mass_alone": 0.024, "by_their_bonds_alone": 1.2, "in_the_pure_crystal": 3.2}, "3 THz": {"by_the_defects": 9.7, "by_their_mass_alone": 0.12, "by_their_bonds_alone": 11, "in_the_pure_crystal": 7.0}, "4 THz": {"by_the_defects": 92, "by_their_mass_alone": 0.35, "by_their_bonds_alone": 120, "in_the_pure_crystal": 13}, "6 THz": {"by_the_defects": 82, "by_their_mass_alone": 1.6, "by_their_bonds_alone": 120, "in_the_pure_crystal": 32}, "8 THz": {"by_the_defects": 120, "by_their_mass_alone": 7.4, "by_their_bonds_alone": 130, "in_the_pure_crystal": 63}, "12 THz": {"by_the_defects": 170, "by_their_mass_alone": 6.0, "by_their_bonds_alone": 170, "in_the_pure_crystal": 150}}}, "lowest_resonance": {"frequency_THz": 4.6}, "the_guest's_neighbours": [{"to": "1 Al", "distance_Å": 1.73, "stretching_constant_eV_per_Å2": 4.0}, {"to": "1 Al", "distance_Å": 1.8, "stretching_constant_eV_per_Å2": 2.1}, {"to": "1 Al", "distance_Å": 1.92, "stretching_constant_eV_per_Å2": 0.5}, {"to": "1 N", "distance_Å": 2.33, "stretching_constant_eV_per_Å2": 2.9}, {"to": "1 N", "distance_Å": 2.34, "stretching_constant_eV_per_Å2": 2.2}, {"to": "1 Al", "distance_Å": 2.41, "stretching_constant_eV_per_Å2": -1.1}, {"to": "1 N", "distance_Å": 2.43, "stretching_constant_eV_per_Å2": 2.5}, {"to": "1 Al", "distance_Å": 2.49, "stretching_constant_eV_per_Å2": -1.0}, {"to": "1 Al", "distance_Å": 3.05, "stretching_constant_eV_per_Å2": 0.3}], "N's_neighbours_in_the_pure_crystal": [{"to": "3 Al", "distance_Å": 1.89, "stretching_constant_eV_per_Å2": 9.0}, {"to": "1 Al", "distance_Å": 1.9, "stretching_constant_eV_per_Å2": 8.2}], "principal_stiffnesses_against_moving_that_atom_alone_eV_per_Å2": {"H": [3.4, 5.9, 7.9], "N in the pure crystal": [21.3, 22.4, 22.4]}}, "HSE06": {"no_result": "In r²SCAN, its distortion in the large supercell is much like that in the small one, but turned or mirrored. So the force constants that HSE06 takes from r²SCAN don't fit its own, and no values are given."}, "PBEsol": {"no_result": "In r²SCAN, its distortion in the large supercell is much like that in the small one, but turned or mirrored. So the force constants that PBEsol takes from r²SCAN don't fit its own, and no values are given."}}, "agreement": "Fewer than two methods gave a result, so there's nothing to compare.", "structure": {"host": {"cell_in_Å": {"r²SCAN": {"a": 3.105, "c": 4.976}, "HSE06": {"a": 3.104, "c": 4.975}, "PBEsol": {"a": 3.113, "c": 4.982}}, "sites_in_r²SCAN": [["Al", "2b", 0.3333, 0.6667, 0.0017], ["N", "2b", 0.3333, 0.6667, 0.3833]], "starting_structure": "a measured one from the Crystallography Open Database"}, "the_guest's_place_in_r²SCAN_as_fractions_of_the_cell": [0.13, 0.898, 0.255], "nearby_atoms_in_r²SCAN_in_Å_from_the_guest_with_x_along_a_and_y_in_the_plane_of_a_and_b": [["H", 0.0, 0.0, 0.0], ["Al", 0.99, -0.71, -1.23], ["Al", -0.35, -1.29, 1.2], ["Al", 0.85, 1.07, 1.35], ["N", -2.14, -0.63, 0.65], ["N", -0.6, 2.16, 0.67], ["Al", -0.53, 2.02, -1.22], ["N", 1.02, 1.14, -1.89], ["Al", -2.07, -0.63, -1.23], ["N", -0.59, -1.56, -1.94], ["Al", -2.09, 1.16, 1.24], ["N", -2.1, 1.16, -1.85], ["Al", 2.4, -1.5, 1.16], ["N", 2.47, 2.0, 0.66], ["N", -0.55, -3.26, 0.65]]}, "notes": {"on all the methods": ["These values are for this defect alone, spread at random, with no clusters or precipitates. The higher concentrations may be far more than the crystal can dissolve.", "A charged defect comes with free carriers or with other defects that balance its charge, and their own scattering is left out, as is any heat that carriers conduct. For a shallow dopant, the free carriers can scatter more than the dopant does.", "The charge's pull on the ions is included only within the supercell. In 16 tests in r²SCAN, carrying it on to 11 Å by Coulomb's law typically raised the added resistivity by about 10% (from −4 to +21%), so it's probably a little low here, unless other charges screen that pull. The rates at the lowest frequencies typically rose by half, and at most nearly threefold, while some others fell. In 56 more tests it moved the lowest resonance by over 10% in about a tenth, and at most by a factor of two.", "In r²SCAN the guest has moved 1.3 Å off the site of the N that it replaces, so it isn't a plain substitution, and is more like an interstitial beside a vacancy.", "Spin–orbit coupling is left out.", "In r²SCAN, the added resistivity at 1e20 per cm³ changes by 2% without the finest mesh of wavevectors, by relaxation times.", "In the small supercell, one k-point leaves a force of up to 0.20 eV/Å in r²SCAN on the structure that was relaxed with several. So the defect feels its periodic images strongly there, and the other methods' differences from r²SCAN are less sure.", "The pure crystal's own force constants and scattering rates were calculated once beforehand, in 203 core-hours, which the runs below leave out.", "VASP prints its BRMIX warning once in a charged cell's first, rough run, since that starts from neutral atoms' density. That one is harmless."], "on r²SCAN": ["In the large supercell it relaxed to roughly a turned or mirrored copy of its structure in the small one, with an atom 0.26 Å away from its place there. So only the large supercell's force constants are used."]}, "run_times": ["r²SCAN relaxation in VASP, 4 runs (72 to 192 atoms): 729 to 1,635 s each on 32 vCPUs (AMD EPYC, Intel Xeon).", "r²SCAN relaxation in VASP (72 atoms): 50 s on 16 vCPUs (Intel Xeon).", "r²SCAN force constants in VASP, 2 runs (72 atoms): 2,255 to 2,502 s each on 16 vCPUs (AMD EPYC, Intel Xeon).", "the change in the force constants, and the supercell's stability, 5 runs: 1 to 2 s each on 4 vCPUs (AMD EPYC, Intel Xeon).", "r²SCAN force constants in VASP, 4 runs (192 atoms): 978 to 2,619 s each on 32 vCPUs (AMD EPYC).", "the T-matrix, and the Boltzmann equation in phono3py: 310 s on 16 vCPUs (AMD EPYC).", "the scattering's phase shifts, for any resonances: 63 s on 16 vCPUs (Intel Xeon).", "HSE06 relaxation in VASP (72 atoms): 765 s on 16 vCPUs (AMD EPYC).", "HSE06 force constants in VASP (72 atoms): 1,832 s on 16 vCPUs (Intel Xeon).", "PBEsol relaxation in VASP, 2 runs (72 atoms): 103 to 425 s each on 16 vCPUs (AMD EPYC, Intel Xeon).", "PBEsol force constants in VASP (72 atoms): 492 s on 16 vCPUs (AMD EPYC)."]}